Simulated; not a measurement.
{"formula": "TiSi2", "space_group": "Fddd", "property": "the elastic constants, and the bulk, shear and Young's moduli", "method": {"name": "small strains, starting from the crystal as relaxed in RPBE", "program": "our DFT code", "run_in": "RPBE", "as_run": ["Our DFT code strained the relaxed crystal, in RPBE."], "in_general": "The cell is strained slightly along each independent direction, its atoms are relaxed, and the elastic constants are read from the stresses, in the ground state's own method and magnetic order. The moduli are Hill's means for a dense polycrystal at 0 K. They say how a perfect crystal gives at first, and nothing of when it yields or breaks. Our DFT code, VASP or ABINIT gives the forces and stresses, and our own scripts fit the constants to them. Outside our DFT code they also relax the atoms, and they correct VASP's stress for its cutoff."}, "notes": ["Our DFT code strained the relaxed crystal, in RPBE."], "structure": {"origin_choice": 2, "cell": {"a": 4.837, "b": 8.325, "c": 8.606}, "sites": [["Ti", "8a", 0.125, 0.125, 0.125], ["Si", "16f", 0.125, 0.4623, 0.125]], "relaxed_in": "RPBE", "starting_structure": "a measured one from the Crystallography Open Database"}, "values": {"bulk_modulus_in_GPa": 136, "shear_modulus_in_GPa": 108, "Young's_modulus_in_GPa": 256}, "notes_on_the_results": {"notes": ["Elastic constants in GPa (atoms relaxed under strains of about 2%, x along a and y in the plane of a and b): C₁₁ = 298, C₁₂ = 25.1, C₁₃ = 80.2, C₂₂ = 294, C₂₃ = 26.5, C₃₃ = 382, C₄₄ = 69.3, C₅₅ = 101, C₆₆ = 108.", "A polycrystal, by Hill's mean: bulk modulus 136 GPa, shear modulus 108 GPa, Young's modulus 256 GPa, Poisson's ratio 0.19."]}, "run_times": {"this_calculation": ["Our DFT code, RPBE relaxation in a fixed cell for the elastic constants, 6 runs (6 atoms, 14×14×14 k-mesh): from 12 s (4 steps) to 21 s (5 steps) on 16 vCPUs (AMD EPYC), summing to 96 s."]}}